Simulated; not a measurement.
{"formula": "KHC4O4Cl2", "space_group": "P1", "property": "large polarons", "method": {"name": "r²SCAN, by Fröhlich's model and Feynman's solution of it, from the band masses, the Born charges and the vibrations at Γ", "program": "dft", "known_error": "In our tests on six simple semiconductors and halides, the electrons' coupling lay within 20% of the value that follows from measurements in five (listed by Devreese, arXiv:cond-mat/0004497) and was half of it in CuCl (whose measured phonon we took from memory), and holes, edges of d or f bands and compounds of Pb, Bi or Po weren't tested."}, "notes": ["Masses are in electron masses, at the polar phonons' energy from each band edge, and α is the Fröhlich coupling. The model leaves out short-range forces, which can trap a carrier whatever its α.", "Here k is in the reciprocal vectors of the cell that is given.", "The remaining notes are on the crystal's structure and ground state.", "The gap in r²SCAN is typically 20 to 30% too narrow, by our tests."], "values": {"electron_frohlich_coupling": 8.71, "electron_polaron_binding_meV": null, "electron_polaron_mass_m_e": null, "hole_frohlich_coupling": 9.76, "hole_polaron_binding_meV": null, "hole_polaron_mass_m_e": null, "mean_longitudinal_polar_phonon_meV": 49}, "structure": {"cell": {"a": 5.086, "b": 7.863, "c": 8.936, "alpha": 81.29, "beta": 84.57, "gamma": 89.57}, "sites": [["K", "1a", 0, 0, 0], ["K", "1a", 0.3991, 0.3066, 0.7583], ["H", "1a", 0.2245, 0.6564, 0.8742], ["H", "1a", 0.6985, 0.1508, 0.3627], ["C", "1a", 0.5009, 0.387, 0.1943], ["C", "1a", 0.5196, 0.7957, 0.7498], ["C", "1a", 0.5527, 0.2074, 0.1601], ["C", "1a", 0.6453, 0.5259, 0.1319], ["C", "1a", 0.756, 0.7854, 0.6394], ["C", "1a", 0.8463, 0.1087, 0.6036], ["C", "1a", 0.8855, 0.5167, 0.0202], ["C", "1a", 0.8986, 0.9252, 0.5756], ["O", "1a", 0.4034, 0.6479, 0.7989], ["O", "1a", 0.4471, 0.9336, 0.7876], ["O", "1a", 0.4712, 0.1573, 0.05], ["O", "1a", 0.6738, 0.1043, 0.2592], ["O", "1a", 0.7247, 0.2031, 0.5053], ["O", "1a", 0.9336, 0.1563, 0.7153], ["O", "1a", 0.9537, 0.3736, 0.9892], ["O", "1a", 0.9973, 0.6607, 0.9678], ["Cl", "1a", 0.1684, 0.9119, 0.4482], ["Cl", "1a", 0.2301, 0.3946, 0.3223], ["Cl", "1a", 0.5629, 0.7249, 0.1795], ["Cl", "1a", 0.8376, 0.5851, 0.5934]], "relaxed_in": "r²SCAN", "starting_structure": "a measured one from the Crystallography Open Database"}, "ground_state": {"method": "r²SCAN", "program": "dft", "energy_above_hull_meV_per_atom": 246, "magnetic_order": "none"}, "notes_on_the_results": {"notes": ["ε∞ is 2.66 and ε₀ is 5.67, and 1/ε∞ − 1/ε₀, as a mean over directions, is 0.198. The longitudinal polar modes that screen most lie between 14 and 204 meV. One mean stands for them only roughly.", "Electrons, at the zone-boundary point k = (0.5, 0, 0.5): the conductivity mass is 4.5, and α uses ⟨√m⟩² = 5.0. Summed over the polar modes, α is 8.71, and with a mean phonon of 50 meV the length √(ħ/2mω) is 3.9 Å. The polaron is bound by 546 meV, and its mass is 530. With the band's anisotropy, the coupling adds to the polaron's mass, to first order, as α = 12.73 would in a round band. By direction and band, the masses run from about 1.5 to 31 or more, so one mass stands for them only roughly. The polaron's binding and mass count as no value, since so strongly coupled a carrier may well trap itself and hop, which a large polaron's model doesn't describe. Many carriers would lie further from the edge than the band was followed, so the conductivity mass and the polaron's mass are rough.", "Holes, at the zone-boundary point k = (0.5, 0, 0): the conductivity mass is 4.3, and α uses ⟨√m⟩² = 6.0. Summed over the polar modes, α is 9.76, and with a mean phonon of 50 meV the length √(ħ/2mω) is 3.6 Å. The polaron is bound by 649 meV, and its mass is 900. With the band's anisotropy, the coupling adds to the polaron's mass, to first order, as α = 13.41 would in a round band. By direction and band, the masses run from about 2.2 to 140 or more, so one mass stands for them only roughly. The polaron's binding and mass count as no value, since so strongly coupled a carrier may well trap itself and hop, which a large polaron's model doesn't describe. Many carriers would lie further from the edge than the band was followed, so the conductivity mass and the polaron's mass are rough.", "Each band within 0.12 eV of an edge is calculated out to 0.4 Å⁻¹ from it, and interpolated smoothly between the calculated directions. The conductivity mass is from the carriers' mean squared speed in those bands, by Boltzmann's weights. Their kT is set to two fifths of the phonons' energy, so that a parabolic band's current would be carried at that energy.", "For the coupling and the range of masses, a band is taken as a parabola in each direction, which understates α and the polaron's mass where it flattens further out. Where it doesn't reach the phonons' energy, the parabola is fitted where it comes nearest to that, and is rough. In the coupling, a split-off band counts by its Boltzmann factor at 300 K, or is left out if it's over 0.04 eV away and flat in some direction. A polaron's mass is the conductivity mass times the factor that Feynman's whole solution gives for the ellipsoid that best fits its band."]}, "run_times": {"this_property": ["r²SCAN DFPT Γ-point phonons, permittivity and Born charges with their ground state (24 atoms, 30 k-points, further k-points of its own for the field's response): 85 s on 16 vCPUs (AMD EPYC).", "r²SCAN single point with band energies, 2 runs (24 atoms, 30 k-points, bands at 189 k-points): 27 to 30 s each on 16 vCPUs (AMD EPYC).", "Together these used 38 vCPU-minutes."]}}